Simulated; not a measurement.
{"formula": "AgCd2GaS4", "space_group": "Pmn2_1", "property": "point defect", "of": {"defect": "Mn on Ga's site"}, "method": {"name": "DD-RSH-CAM supercell at one k-point, with the atoms held where r²SCAN left them after a search in PBEsol, and corrected for its size", "program": "VASP 6.6.1, with our DFT code for the band gap and the permittivities, and pydefect 0.10.1 for the correction", "known_error": "Only four levels of V to Ni in semiconductors were checked, which were 0.5 eV from measured ones on average and up to 1.2."}, "notes": ["Charges from +4 to −2 were calculated, in a supercell of 48 atoms whose images lie 9.6 Å apart. There, at one mean-value k-point, away from Γ, VASP relaxed 30 defect structures with PBEsol, and then, with r²SCAN, the best at each charge that the defect held. A relaxation stops, often at its first step in the second functional, once it is predicted to gain under 4 meV more in the first or 8 meV in the second, and that gain is counted. One that runs out of steps may have up to 50 meV left. The size correction (after Kumagai and Oba) uses a static permittivity of 8.8 to 9.2 by axis.", "VASP then ran DD-RSH-CAM on four of the defect's structures and on the perfect cell, with the atoms held. Those are the states that were stable in r²SCAN or might become so, and the hybrid hasn't tested any other charge. The valence-band top is the perfect cell's highest level, moved by r²SCAN's step from its k-point to the true top, and the gap of 2.8 eV is DD-RSH-CAM's by our DFT code. DD-RSH-CAM's share of exact exchange falls from 100% at short range to 18% at long range, which is the inverse of the crystal's electronic permittivity, and is half way between at 0.4 Å.", "Where Mn has a partly filled d or f shell, its levels are less sure, since its structures and spins are r²SCAN's, and a hybrid too can misplace such a shell.", "Only the nearest neighbours are listed, so longer bonds may be left out.", "The remaining notes are on the crystal's structure and ground state.", "r²SCAN puts Cu's and Ag's filled d levels too high, so such a compound's gap is typically 0.6 to 1.1 eV too narrow, and can close."], "caution": "Some of these results are doubtful; see the notes after them.", "structure": {"cell": {"a": 8.178, "b": 6.926, "c": 6.631}, "sites": [["Ag", "2a", 0, 0.1596, 0], ["Cd", "4b", 0.2472, 0.3239, 0.496], ["Ga", "2a", 0, 0.8228, 0.4998], ["S", "2a", 0, 0.1338, 0.6146], ["S", "2a", 0, 0.8201, 0.1557], ["S", "4b", 0.2324, 0.6749, 0.6125]], "relaxed_in": "r²SCAN", "starting_structure": "a measured one from the Crystallography Open Database"}, "values": {"host_band_gap_eV": 2.82, "stable_charges": [1, 0, -1], "transition_levels": [{"charges": "+1/0", "above_valence_band_eV": 0.06, "below_conduction_band_eV": 2.77}, {"charges": "0/-1", "above_valence_band_eV": 0.66, "below_conduction_band_eV": 2.16}]}, "ground_state": {"method": "r²SCAN", "program": "our DFT code", "energy_above_hull_meV_per_atom": 0, "magnetic_order": "none"}, "notes_on_the_results": {"notes": ["As the Fermi level rises through the gap, the defect's charge goes from +1 to 0, then −1. (+1/0) lies 0.06 eV above the valence-band top and 2.77 eV below the conduction-band bottom. (0/−1) lies 0.66 eV above the valence-band top and 2.16 eV below the conduction-band bottom.", "Counting from the valence-band top, the study from r²SCAN's energies, in HSE06's gap of 2.2 eV, has (+2/+1) at 0.02 eV; (+1/0) at 0.49 eV; (0/−1) at 1.07 eV. That puts (+2/+1) 2.20 eV, (+1/0) 1.73 eV and (0/−1) 1.15 eV below HSE06's conduction-band bottom.", "At a charge of +1, with three unpaired electrons and 78% of the atoms' spin on one Mn, it has 4 S at 2.24 Å, where Ga had 4 S at 2.28 Å. At a charge of 0, with four unpaired electrons and 88% of the atoms' spin on one Mn, it has 4 S at 2.31 Å, where Ga had 4 S at 2.28 Å. At a charge of −1, with five unpaired electrons and 99% of the atoms' spin on one Mn, it has 4 S at 2.39 Å, where Ga had 4 S at 2.28 Å.", "At a charge of +2, DD-RSH-CAM leaves a force of 1.6 eV/Å, net of any in the perfect cell, on an atom of a localised state that misses being stable by 0.44 eV, so that state might gain up to some tenths of an eV by relaxing.", "The level (+1/0) lies so near the valence-band top that the charge +1 may not be stable."]}, "run_times": {"this_property": ["Our DFT code, r²SCAN DFPT permittivity and Born charges with their ground state (16 atoms, 48 k-points, 180-point k-mesh for the density and further k-points of its own for the field's response): 4.9 min on 16 vCPUs (Intel Xeon).", "Our DFT code, RPA@r²SCAN dielectric matrix at one q-point with its ground state (16 atoms, 2 k-points, 1,567 empty bands, 150 eV screening cutoff): 2.3 min on 16 vCPUs (Intel Xeon).", "Our DFT code, DD-RSH-CAM single point (16 atoms, 36 k-points): 2.9 min on 16 vCPUs (Intel Xeon).", "Our DFT code, r²SCAN single point (16 atoms, 36 k-points): 11 s on 4 vCPUs (AMD EPYC).", "Our DFT code, HSE06 single point (16 atoms, 36 k-points): 1.9 min on 16 vCPUs (AMD EPYC).", "Our DFT code, r²SCAN single point with band energies (16 atoms, 54 k-points, bands at 4 k-points): 26 s on 4 vCPUs (AMD EPYC).", "Our DFT code, r²SCAN DFPT Γ-point phonons, permittivity and Born charges with their ground state (16 atoms, 48 k-points, 180-point k-mesh for the density and further k-points of its own for the field's response): 3.2 min on 16 vCPUs (AMD EPYC).", "pydefect, finite-size charge corrections, 33 runs: 2 to 5 s each on 4 vCPUs, summing to 85 s.", "Its runs, timed or not, include those on the perfect crystal, and the semilocal search for the defect's structures."]}}